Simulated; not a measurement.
{"formula": "Ca4InGa3", "space_group": "Pmm2", "property": "orbital make-up of the electronic states", "method": {"name": "r²SCAN, with Löwdin's projections of the states", "program": "our DFT code", "known_error": "In our tests on 61 crystals, our DFT code and VASP agreed within 0.05 eV on a centre and 1 point on a share nine times in ten, but another choice of orbitals often changes a share by 10 to 60% of itself, and typically moves a centre by 0.1 eV, or by 0.3 for an early metal's d and 0.7 for a metal's p."}, "notes": ["Our DFT code projects the states on free atoms' orbitals, made orthogonal by Löwdin's method, and our own script averages over energy, so counts and shares are approximate.", "A shell's centre is the mean energy of the middle 80% of its filled states, over all its element's atoms, and its marks are the means around their 10% and 90% points. Its count includes its share of the bonds, so a formally empty shell has one too.", "Energies are from the Fermi level, and states are counted down to −17 eV. A shell may have gaps between its marks, so its centre is a mean and needn't be a level. Weight in a distant band can pull a mark far out, and the centre too.", "Densities of states are of both spins, and are converged to about 5%, except beside narrow peaks and in dips. Those at the Fermi level are averaged over about 0.1 eV, so beside a steep edge they take in its tail.", "The rest of the states lies in shells that aren't named, such as most elements' outer s, or in no orbital, as between the atoms. Most metals' empty p shells aren't projected on, so their neighbours' counts and shares take in part of that weight.", "The empty d shell of Ca is projected on for the shares, and not for the counts.", "The d shell of Ca is wide enough to take in part of the neighbours' states, so its weight at the Fermi level can be too high.", "These states are calculated without spin–orbit coupling, which would split In 5p."], "structure": {"cell": {"a": 4.118, "b": 4.488, "c": 11.626}, "sites": [["Ca", "1a", 0, 0, 0], ["Ca", "1b", 0, 0.5, 0.2817], ["Ca", "1c", 0.5, 0, 0.4859], ["Ca", "1d", 0.5, 0.5, 0.7903], ["In", "1a", 0, 0, 0.7069], ["Ga", "1b", 0, 0.5, 0.5632], ["Ga", "1c", 0.5, 0, 0.2067], ["Ga", "1d", 0.5, 0.5, 0.073]], "relaxed_in": "r²SCAN", "starting_structure": "a calculated one from the Alexandria database"}, "values": {"filled_shells": {"In 5s": {"electrons_per_atom": 1.4, "centre_eV": -5.48, "lower_mark_eV": -7.6, "upper_mark_eV": -2.4}, "In 5p": {"electrons_per_atom": 2.9, "centre_eV": -1.76, "lower_mark_eV": -5.4, "upper_mark_eV": -0.4}, "Ga 4s": {"electrons_per_atom": 1.4, "centre_eV": -5.93, "lower_mark_eV": -7.8, "upper_mark_eV": -2.8}, "Ga 4p": {"electrons_per_atom": 2.8, "centre_eV": -1.64, "lower_mark_eV": -5.1, "upper_mark_eV": -0.4}}, "states_at_the_fermi_level_per_eV_per_atom": 0.42, "mean_states_per_eV_per_atom_in_ranges_from_the_fermi_level": {"−1.5 to 0 eV": 0.64, "−0.3 to 0 eV": 0.47, "0 to 0.3 eV": 0.42, "0 to 1.5 eV": 0.57}, "shares_at_the_fermi_level_percent": {"Ga 4p": 44, "Ca 3d": 36, "In 5p": 12, "Ga 4s": 2, "In 5s": 1, "the rest": 5}, "states_at_the_fermi_level_per_eV_per_atom_of_its_element": {"Ca 3d": 0.3, "In 5s": 0.02, "In 5p": 0.41, "Ga 4s": 0.021, "Ga 4p": 0.49}}, "ground_state": {"method": "r²SCAN", "program": "our DFT code", "energy_above_hull_meV_per_atom": 18, "magnetic_order": "none"}, "notes_on_the_results": {"notes": ["Within 1.5 eV of the Fermi level the density of states, per eV and atom and averaged over about 0.1 eV, is highest (0.84) at +1.05 eV. Within 1.5 eV of the Fermi level it is lowest (0.40) at +0.35 eV."]}, "run_times": {"this_property": ["Our DFT code, r²SCAN single point with density of states, 2 runs (8 atoms, 216 k-points, 1,440-point k-mesh for the density of states): 39 to 42 s each on 16 vCPUs (AMD EPYC).", "Of these, the runs added for the analysis of the shells (methods run: r²SCAN) used 10 vCPU-minutes.", "Of these, the runs added for the analysis of the Fermi level (methods run: r²SCAN) used 11 vCPU-minutes.", "A calculation may also rest on runs that weren't added for it."]}}